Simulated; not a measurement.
{"formula": "AcCo2O6", "space_group": "C2/m", "property": "electric field gradients and quadrupole couplings", "method": {"name": "r²SCAN+U (U = 2.3 eV on Co)", "program": "dft", "known_error": "In our tests on 74 crystals, none a known magnet or with a U, 83 quadrupole couplings lay typically 10% from the measured ones, but small ones can be far off, and in four salts with nearly degenerate d orbitals Fe's Mössbauer splittings were mostly 1.6 to 3 times too large."}, "notes": ["The gradients are for atoms at rest. Vzz is the tensor's principal value of largest size. A coupling is the size of eQVzz/h, for the isotope's tabulated quadrupole moment Q (Stone, IAEA, INDC(NDS)-0833, 2021). A site's number counts its element's sites in the structure's order.", "We haven't compared a gradient at Ac with measurement, so the known error doesn't cover it.", "The values leave out spin–orbit coupling.", "The remaining notes are on the crystal's structure and ground state.", "In our tests on oxides, the gap in r²SCAN with a U missed measured ones by 0.5 eV on average, and was about as often too wide as too narrow.", "r²SCAN+U can choose the wrong magnetic order, or give one to a crystal that really has none.", "With a U, an order of the d orbitals can distort a crystal far more than it really does."], "caution": "The crystal's structure or ground state is in some doubt; see the notes after the results.", "structure": {"cell": {"a": 4.931, "b": 8.468, "c": 5.328, "beta": 90.83}, "sites": [["Co", "4g", 0, 0.3307, 0], ["Ac", "2c", 0, 0, 0.5], ["O", "4i", 0.3887, 0, 0.8051], ["O", "8j", 0.1948, 0.1959, 0.1982]], "relaxed_in": "r²SCAN+U (U = 2.3 eV on Co)", "starting_structure": "a calculated one from the Alexandria database"}, "values": {"sites": {"Co": {"Vzz_1e21_V_per_m2": -13.9, "asymmetry": 0.37, "isotope": "59Co", "quadrupole_coupling_size_MHz": 141, "highest_NQR_line_MHz": 29.8}, "Ac": {"Vzz_1e21_V_per_m2": -25.9, "asymmetry": 0.03}, "O1": {"Vzz_1e21_V_per_m2": -9.07, "asymmetry": 0.52, "isotope": "17O", "quadrupole_coupling_size_MHz": 5.61, "highest_NQR_line_MHz": 1.61}, "O2": {"Vzz_1e21_V_per_m2": -7.78, "asymmetry": 0.62, "isotope": "17O", "quadrupole_coupling_size_MHz": 4.82, "highest_NQR_line_MHz": 1.36}}}, "ground_state": {"method": "r²SCAN+U", "program": "dft", "energy_above_hull_meV_per_atom": 102, "magnetic_order": "antiferromagnetic"}, "notes_on_the_results": {"notes": ["By Löwdin's projections, Co's d orbitals hold 7.07 electrons, and dxy + dx²−y² − (dxz + dyz)/2 − dz² is −0.49, with z along the axis of Vzz. These counts move charge from anions to cations, so they compare only between sites with like neighbours, and to about 0.03 electron. A positive imbalance makes Vzz more positive, but uneven p orbitals, which aren't counted, often outweigh it.", "The gradients are those of the magnetic state, whose order, uneven filling of the orbitals or slight distortion can give a site a gradient or an asymmetry that the structure's symmetry forbids. Where it makes a site's atoms differ, the largest is given. Vzz runs from −13.9 to −13.1 at Co and from −7.78 to −7.54 at O2. An NQR line leaves out the hyperfine field of that order, which would split it.", "The remaining notes are on the crystal's structure and ground state.", "The crystal's relaxation began in space group P-31m with 9 atoms in the primitive cell, and didn't keep that symmetry.", "The electrons with a U may settle in several states, and this is the lowest that a search found in this cell."]}, "run_times": {"this_property": ["r²SCAN+U single point with electric field gradients (18 atoms, 192 k-points, spin-polarised): 25 s on 16 vCPUs (AMD EPYC).", "r²SCAN+U single point (18 atoms, 192 k-points, spin-polarised): 59 s on 16 vCPUs (Intel Xeon).", "Together these used 22 vCPU-minutes."]}}